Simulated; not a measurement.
{"formula": "CaMoO4", "space_group": "I4_1/a", "property": "the elastic constants, and the bulk, shear and Young's moduli", "method": {"name": "small strains, starting from the crystal as relaxed in LAK", "program": "VASP 6.6.1", "run_in": "LAK", "as_run": ["VASP strained the relaxed crystal, in LAK."], "in_general": "The cell is strained slightly along each independent direction, its atoms are relaxed, and the elastic constants are read from the stresses, in the ground state's own method and magnetic order. The moduli are Hill's means for a dense polycrystal at 0 K. They say how a perfect crystal gives at first, and nothing of when it yields or breaks. Our DFT code, VASP or ABINIT gives the forces and stresses, and our own scripts fit the constants to them. Outside our DFT code they also relax the atoms, and they correct VASP's stress for its cutoff."}, "notes": ["VASP strained the relaxed crystal, in LAK."], "values": {"bulk_modulus_in_GPa": 89, "shear_modulus_in_GPa": 43, "Young's_modulus_in_GPa": 112}, "structure": {"origin_choice": 2, "cell": {"a": 5.245, "c": 11.461}, "sites": [["Ca", "4a", 0, 0.25, 0.125], ["Mo", "4b", 0, 0.25, 0.625], ["O", "16f", 0.1493, 0.0068, 0.7093]], "relaxed_in": "LAK", "starting_structure": "a measured one from the Crystallography Open Database"}, "notes_on_the_results": {"notes": ["Elastic constants in GPa (atoms relaxed under strains of about 1%, x along a and y in the plane of a and b): C₁₁ = 157, C₁₂ = 66.6, C₁₃ = 55.3, C₃₃ = 136, C₄₄ = 39.8, C₆₆ = 50.1, C₁₆ = −12.5.", "A polycrystal, by Hill's mean: bulk modulus 88.9 GPa, shear modulus 43.3 GPa, Young's modulus 112 GPa, Poisson's ratio 0.29."]}, "run_times": {"this_calculation": ["The learned potential PET-OMat, finite-difference Hessian to precondition DFT's relaxation, 5 runs (12 atoms): 8 to 12 s each on 4 vCPUs, summing to 54 s.", "VASP, LAK relaxation in a fixed cell for the elastic constants, 5 runs (12 atoms, 128 k-points): from 2.0 min (2 steps) to 6.5 min (4 steps) on 16 vCPUs (AMD EPYC), summing to 23 min.", "Together these used 6.1 vCPU-hours."]}}